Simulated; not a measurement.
{"formula": "SrNiIn3", "space_group": "I4mm", "property": "relaxed structure and formation energy", "method": {"name": "r²SCAN", "program": "dft", "known_error": "On alloys and other crystals with few anions or none in our tests, it missed measured formation enthalpies by 0.05 eV per atom and volumes by 1.5% on average. Its competing phases and elements may have used any of our builds. Put on one zero, their energies agreed within 0.13 meV per atom in nine of ten, but about one magnetic run in fifty ended in another state."}, "notes": ["A learned potential took the relaxation's first steps, and DFT finished it. No distortion of lower symmetry was looked for, except any that an order of spins or orbitals brings, so the crystal may be unstable against one.", "The hull is built from a list of measured and predicted phases of these elements, in the same method. Most of those were relaxed by a learned potential and then loosely by DFT, which in a few left the potential's cell as it was.", "In our tests the cohesive energies of 22 transition metals missed by 0.4 eV per atom on average, and a compound carries its elements' errors in proportion.", "The states at the Fermi level are averaged over about 0.1 eV.", "A label such as In1 counts that element's sites, in the structure's order.", "The formation energy is relative to fcc Sr (ferromagnetic in r²SCAN, unlike the real metal; the moments lower that metal by about 8 meV per Sr atom), ferromagnetic fcc Ni and tetragonal In.", "Our list of phases has no other structure of this formula, so none was compared."], "structure": {"cell": {"a": 4.644, "c": 11.3}, "sites": [["Sr", "2a", 0, 0, 0], ["Ni", "2a", 0, 0, 0.3651], ["In", "2a", 0, 0, 0.5873], ["In", "4b", 0, 0.5, 0.2645]], "relaxed_in": "r²SCAN", "before_relaxation": {"source": "a calculated one from the Alexandria database", "space_group": "I4mm", "cell": {"a": 4.647, "c": 11.644}, "sites": [["Sr", "2a", 0, 0, 0], ["Ni", "2a", 0, 0, 0.3717], ["In", "2a", 0, 0, 0.5909], ["In", "4b", 0, 0.5, 0.2667]]}}, "values": {"formation_energy_eV_per_atom": -0.387, "energy_above_hull_meV_per_atom": 75, "cohesive_energy_eV_per_atom": 3.12, "band_gap_eV": 0.0, "states_at_fermi_level_per_eV_per_atom": 0.51, "unenhanced_sommerfeld_coefficient_mJ_per_K2_per_mol_of_atoms": 1.21, "density_g_per_cm3": 6.69, "volume_Å3_per_atom": 24.38, "magnetic_order": "none", "dimensions_of_bonding": 3, "is_polar": true, "nearest_neighbours_Å": {"Ni–In": 2.51, "Sr–In": 3.43}, "neighbours": {"Sr": "12 In (4 at 3.43, 4 at 3.53 and 4 at 3.78 Å) and 4 Ni at 3.62 Å", "Ni": "5 In (1 at 2.51 and 4 at 2.59 Å) and 4 Sr at 3.62 Å", "In1": "1 Ni at 2.51 Å, 4 In at 3.07 Å and 4 Sr at 3.43 Å", "In2": "2 Ni at 2.59 Å (128° apart), 6 In (2 at 3.07 and 4 at 3.28 Å) and 4 Sr (2 at 3.53 and 2 at 3.78 Å)"}, "lowest_mixture_of_other_formulas": [{"formula": "SrIn2", "space_group": "P6_3/mmc", "share_of_atoms": 0.6, "formation_energy_eV_per_atom": -0.621, "structure_is_from": "the Materials Project"}, {"formula": "NiIn", "space_group": "P6/mmm", "share_of_atoms": 0.4, "formation_energy_eV_per_atom": -0.222, "structure_is_from": "the Materials Project"}], "energy_above_that_mixture_meV_per_atom": 75}, "notes_on_the_results": {"notes": ["No lower state came from starting with parallel or opposed spins."]}, "run_times": {"relaxation_and_ground_state": ["The learned potential PET-OMat, first guess at the structure, which DFT may not use (5 atoms): 10 s on 4 vCPUs (AMD EPYC).", "r²SCAN single point, 8 runs: from 10 s (5 atoms, 256 k-points, light settings) to 28 s (10 atoms, 128 k-points, spin-polarised, light settings) on 4 vCPUs, summing to 2.8 min.", "r²SCAN single point (10 atoms, 128 k-points, spin-polarised, light settings): 17 s on 16 vCPUs (Intel Xeon).", "r²SCAN relaxation (5 atoms, 400 k-points, 5 steps): 26 s on 4 vCPUs (Intel Xeon).", "r²SCAN relaxation (5 atoms, 864 k-points, 5 steps): 14 s on 16 vCPUs (Intel Xeon).", "r²SCAN single point with band energies (5 atoms, 400 k-points, bands at 153 k-points): 57 s on 4 vCPUs (Intel Xeon).", "Together these used 26 vCPU-minutes."]}}